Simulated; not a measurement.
{"formula": "Li2CuO2", "space_group": "Immm", "property": "surface energy and band edges", "of": {"face": "(1 0 3)", "termination": "Li, with O at 0.13 Å beneath it as cut"}, "method": {"name": "r²SCAN on a slab, with HSE06 for the band edges that are marked so", "program": "our DFT code", "known_error": "Magnets with a gap are untested, and on ten faces of other crystals ionisation energies were on average 0.8 eV too low in r²SCAN and 0.4 eV off in HSE06, and up to 1.7 and 1.1 too low."}, "notes": ["The slab was started in the crystal's magnetic order, and no other was tried at the face.", "The band edges are the crystal's own, and leave out the face's states in the gap.", "The moments are sizes, for each element's outermost atoms, however deep those lie. Each is within a sphere whose radius is about 0.4 of its atom's shortest bond, so a change in that bond at the face changes the value by that alone.", "The cut breaks 8.7 Cu–O (1.95 Å) and 8.7 Li–O (1.96 Å) bonds per nm², for the two new faces together.", "The slab's atoms weren't shaken in DFT, so any distortion that orders the orbitals at the face may have been missed. In our tests with a U on six faces whose ions have a choice of orbitals, shaking lowered two surface energies, by 12 and 23%.", "The slab is bare and stoichiometric. A learned potential (PET-OMat) chose its cut and starting positions, from which r²SCAN relaxed it, with its middle held. A reconstruction may have been missed.", "The remaining notes are on the crystal's structure and ground state.", "r²SCAN can choose the wrong magnetic order, or give one to a crystal that really has none."], "caution": "The crystal's structure or ground state is in some doubt; see the notes after the results.", "structure": {"cell": {"a": 2.859, "b": 3.661, "c": 9.255}, "sites": [["Li", "4i", 0, 0, 0.289], ["Cu", "2a", 0, 0, 0], ["O", "4j", 0.5, 0, 0.1435]], "relaxed_in": "r²SCAN", "starting_structure": "a measured one from the Crystallography Open Database", "slab": {"atoms": 80, "thickness_A": 16.8, "surface_cell": {"a": 3.66, "b": 12.62, "gamma": 90.0}}}, "values": {"surface_energy_J_per_m2": 0.85, "ionisation_energy_eV": 4.43, "electron_affinity_eV": 3.12, "ionisation_energy_hse06_eV": 5.31, "electron_affinity_hse06_eV": 1.84, "gap_at_face_eV": 0.59, "empty_surface_states_below_conduction_bottom_eV": 0.72, "tensile_surface_stress_averaged_over_directions_N_per_m": 2.0, "outer_atoms_move_out_from_slab_middle_A": {"Li": 0.06}, "moment_within_spheres_of_topmost_atoms_μB": {"Cu": 0.54}, "their_moment_within_spheres_in_the_crystal_μB": {"Cu": 0.64}}, "ground_state": {"method": "r²SCAN", "program": "our DFT code", "energy_above_hull_meV_per_atom": 0, "magnetic_order": "antiferromagnetic"}, "notes_on_the_results": {"notes": ["The remaining notes are on the crystal's structure and ground state.", "An estimate puts this formula's other structure higher. It rests on a stored DFT result in VASP's r²SCAN+rVV10, shifted by a fit to the scale of our DFT code's r²SCAN. Only the shift depends on a structure that a learned potential relaxed.", "Without a U, the gap in r²SCAN of a compound with moments on an open d shell can be several times too narrow."]}, "run_times": {"this_property": ["The learned potential PET-OMat, first guess at the structure, which DFT may not use (10 atoms): 10 s on 4 vCPUs (Intel Xeon).", "The learned potential PET-OMat, screening and relaxations of candidate slabs, 3 runs (at most 96 atoms): from 63 s (1 face) to 3.3 min (14 faces) on 16 vCPUs (AMD EPYC), summing to 5.9 min.", "Our DFT code, r²SCAN relaxation in a fixed cell (40 atoms, 12 k-points, spin-polarised, cell with vacuum, 4 steps): 4 s on one H100 GPU.", "Our DFT code, r²SCAN relaxation in a fixed cell, 5 runs (spin-polarised, cell with vacuum): from 34 s (60 atoms, 12 k-points, 2 steps) to 81 s (60 atoms, 21 k-points, 7 steps) on 16 vCPUs, summing to 4.8 min.", "Our DFT code, r²SCAN relaxation in a fixed cell, 2 runs (10 k-points, spin-polarised, cell with vacuum, 6 steps): 2.5 min (40 atoms) and 3.1 min (50 atoms) on 4 vCPUs (Intel Xeon Platinum 8488C).", "Our DFT code, r²SCAN single point, 6 runs (spin-polarised): from 6 s (10 atoms, 168 k-points) to 88 s (40 atoms, 21 k-points, cell with vacuum) on 4 vCPUs, summing to 3.7 min.", "Our DFT code, r²SCAN single point, 11 runs (spin-polarised, cell with vacuum): from 14 s (40 atoms, 10 k-points) to 73 s (60 atoms, 24 k-points) on 16 vCPUs (AMD EPYC), summing to 6.0 min.", "Our DFT code, r²SCAN single point with band energies, 4 runs (spin-polarised, cell with vacuum): from 57 s (60 atoms, 21 k-points, bands at 27 k-points) to 96 s (60 atoms, 24 k-points, bands at 21 k-points) on 16 vCPUs (AMD EPYC), summing to 5.3 min.", "Our DFT code, r²SCAN single point with band energies (10 atoms, 72 k-points, bands at 1 k-point, spin-polarised): 5 s on 4 vCPUs (AMD EPYC).", "Our DFT code, HSE06 single point with band energies (10 atoms, 72 k-points, bands at 8 k-points, spin-polarised): 17 s on 16 vCPUs (AMD EPYC).", "Our DFT code, HSE06 single point, 4 runs (10 k-points, spin-polarised, cell with vacuum): from 1.8 min (40 atoms) to 3.8 min (50 atoms) on 16 vCPUs (AMD EPYC), summing to 10 min.", "Together these used 9.3 vCPU-hours and 4 s of an H100.", "These runs were for 4 cuts of its faces together."]}}